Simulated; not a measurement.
{"formula": "MnNi2Pd9", "space_group": "P4/mmm", "property": "electric field gradients and quadrupole couplings", "method": {"name": "r²SCAN", "program": "our DFT code", "known_error": "In our tests on 74 crystals, none a known magnet or with a U, 83 quadrupole couplings lay typically 10% from the measured ones, but small ones can be far off, and in four salts with nearly degenerate d orbitals Fe's Mössbauer splittings were mostly 1.6 to 3 times too large."}, "notes": ["The gradients are for atoms at rest. Vzz is the tensor's principal value of largest size. A coupling is the size of eQVzz/h, for the isotope's tabulated quadrupole moment Q (Stone, IAEA, INDC(NDS)-0833, 2021). A site's number counts its element's sites in the structure's order.", "At Pd1, Pd2, Pd3 and Pd4, a coarser mesh of k-points may change the gradient by up to a quarter, or by 0.04 × 10²¹ V/m² where it is small.", "The gradients are those of the magnetic state, whose order, uneven filling of the orbitals or slight distortion can give a site a gradient or an asymmetry that the structure's symmetry forbids. Where it makes a site's atoms differ, the largest is given. An NQR line leaves out the hyperfine field of that order, which would split it.", "The remaining notes are on the crystal's structure and ground state.", "r²SCAN can give a metal moments that are too large, or that the real one lacks, and can choose the wrong order."], "caution": "Some of these results are doubtful; see the notes after them.", "structure": {"cell": {"a": 3.845, "c": 11.587}, "sites": [["Mn", "1a", 0, 0, 0], ["Ni", "2g", 0, 0, 0.3382], ["Pd", "1c", 0.5, 0.5, 0], ["Pd", "2e", 0, 0.5, 0.5], ["Pd", "2h", 0.5, 0.5, 0.3354], ["Pd", "4i", 0, 0.5, 0.1711]], "relaxed_in": "r²SCAN", "starting_structure": "a calculated one from the Alexandria database"}, "values": {"sites": {"Mn": {"Vzz_1e21_V_per_m2": -0.15, "asymmetry": 0.0, "Vzz_axis": "along c", "isotope": "55Mn", "quadrupole_coupling_size_MHz": 1.23, "highest_NQR_line_MHz": 0.368}, "Ni": {"Vzz_1e21_V_per_m2": null}, "Pd1": {"Vzz_1e21_V_per_m2": -2.78, "asymmetry": 0.0, "isotope": "105Pd", "quadrupole_coupling_size_MHz": 44.4, "highest_NQR_line_MHz": 13.3}, "Pd2": {"Vzz_1e21_V_per_m2": -1.47, "asymmetry": 0.14, "isotope": "105Pd", "quadrupole_coupling_size_MHz": 23.5, "highest_NQR_line_MHz": 7.03}, "Pd3": {"Vzz_1e21_V_per_m2": -1.4, "asymmetry": 0.0, "isotope": "105Pd", "quadrupole_coupling_size_MHz": 22.3, "highest_NQR_line_MHz": 6.7}, "Pd4": {"Vzz_1e21_V_per_m2": -1.2, "asymmetry": 0.19, "isotope": "105Pd", "quadrupole_coupling_size_MHz": 19.1, "highest_NQR_line_MHz": 5.69}}}, "ground_state": {"method": "r²SCAN", "program": "our DFT code", "energy_above_hull_meV_per_atom": 39, "magnetic_order": "ferromagnetic"}, "notes_on_the_results": {"notes": ["In 10²¹ V/m², Vzz comes out as under 0.005 in size at Ni. That isn't given as a value, since it changes much with the k-points.", "By Löwdin's projections, Mn's d orbitals hold 5.44 electrons, and dxy + dx²−y² − (dxz + dyz)/2 − dz² is −0.01, with z along the axis of Vzz. These counts move charge from anions to cations, so they compare only between sites with like neighbours, and to about 0.03 electron. A positive imbalance makes Vzz more positive, but uneven p orbitals, which aren't counted, often outweigh it.", "The gradient at Pd1, Pd2, Pd3 and Pd4 is what is left of large parts that cancel. In our repeats of gradients over 0.3 × 10²¹ V/m² that passed our other checks, our DFT code's and VASP's sizes differed by over a quarter at 3 of 36 sites of Pd and 12 of 55 of Pt."]}, "run_times": {"this_property": ["Our DFT code, r²SCAN single point with electric field gradients, 2 runs (12 atoms, spin-polarised): 35 s (486 k-points) and 73 s (1,152 k-points) on 16 vCPUs (AMD EPYC).", "Our DFT code, r²SCAN single point (12 atoms, 486 k-points, spin-polarised): 41 s on 16 vCPUs (AMD EPYC).", "Together these used 40 vCPU-minutes."]}}